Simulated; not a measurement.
{"formula": "RuAl8", "space_group": "I4/mmm", "property": "electric field gradients and quadrupole couplings", "method": {"name": "r²SCAN", "program": "dft", "known_error": "In our tests on 74 crystals, 83 quadrupole couplings of various elements lay typically 10% from the measured ones, and within 25% four times in five, though small ones can be far off."}, "notes": ["The gradients are for atoms at rest. Vzz is the tensor's principal value of largest size. A coupling is the size of eQVzz/h, for the isotope's tabulated quadrupole moment Q (Stone, IAEA, INDC(NDS)-0833, 2021). A site's number counts its element's sites in the structure's order."], "caution": "Some of these results are doubtful; see the notes after them.", "values": {"sites": {"Ru": {"Vzz_1e21_V_per_m2": 2.07, "asymmetry": 0.0, "isotope": "101Ru", "quadrupole_coupling_size_MHz": 23.0, "highest_NQR_line_MHz": 6.9}, "Al1": {"Vzz_1e21_V_per_m2": 0.66, "asymmetry": 0.07, "Vzz_axis": "at right angles to c", "isotope": "27Al", "quadrupole_coupling_size_MHz": 2.34, "highest_NQR_line_MHz": 0.701}, "Al2": {"Vzz_1e21_V_per_m2": -0.71, "asymmetry": 0.42, "Vzz_axis": "at right angles to c (along its bonds to Al and Ru)", "isotope": "27Al", "quadrupole_coupling_size_MHz": 2.5, "highest_NQR_line_MHz": 0.728}}}, "structure": {"cell": {"a": 8.433, "c": 3.855}, "sites": [["Ru", "2a", 0, 0, 0], ["Al", "8h", 0.3409, 0.3409, 0], ["Al", "8i", 0.3241, 0, 0]], "relaxed_in": "r²SCAN", "starting_structure": "a calculated one from the Alexandria database"}, "ground_state": {"method": "r²SCAN", "program": "dft", "energy_above_hull_meV_per_atom": 94, "magnetic_order": "none"}, "notes_on_the_results": {"notes": ["By Löwdin's projections, Al1's p orbital along the axis of Vzz holds 0.68 electrons, and the two across it 0.71 each on average; Al2's p orbital along the axis of Vzz holds 0.73 electrons, and the two across it 0.68 each on average. These counts move charge from anions to cations, so they compare only between sites with like neighbours, and to about 0.03 electron. In our tests an imbalance of under 0.2 electron followed the gradient poorly.", "At Ru, a coarser mesh of k-points may change the gradient by up to a quarter, or by 0.04 × 10²¹ V/m² where it is small."]}, "run_times": {"this_property": ["r²SCAN single point with electric field gradients (9 atoms, 3,000 k-points): 8 s on 16 vCPUs (AMD EPYC).", "r²SCAN single point with electric field gradients (9 atoms, 1,440 k-points): 11 s on 4 vCPUs (AMD EPYC).", "r²SCAN single point (9 atoms, 648 k-points): 9 s on 4 vCPUs (AMD EPYC).", "Together these used 3.5 vCPU-minutes."]}}